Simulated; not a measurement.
{"formula": "C12H12CuN2O8", "space_group": "P-1", "property": "band gap", "method": {"name": "HSE06, without phonons or spin–orbit coupling", "program": "dft", "known_error": "In our tests on nine magnetic oxides of copper, HSE06's gap was always wider than the measured one, by 1.4 eV on average."}, "notes": ["The least direct gap is taken within one spin.", "Excitations within a partly filled d shell can absorb light far below this gap.", "Coordinates of k are in the reciprocal axes of the conventional cell.", "The remaining notes are on the crystal's structure and ground state.", "r²SCAN binds monovalent Cu in oxides too weakly against divalent Cu and the metal, by about 0.1 eV for each Cu atom in our test against measurement. So it makes Cu₂O unstable against CuO and Cu, though the real one is stable.", "r²SCAN+rVV10 can choose the wrong magnetic order, or give one to a crystal that really has none."], "caution": "The crystal's structure or ground state is in some doubt; see the notes after the results.", "structure": {"cell": {"a": 5.96, "b": 7.016, "c": 8.397, "alpha": 100.79, "beta": 91.75, "gamma": 111.92}, "sites": [["N", "2i", 0.0187, 0.1179, 0.8019], ["H", "2i", 0.1005, 0.4219, 0.1481], ["H", "2i", 0.1691, 0.6732, 0.9147], ["H", "2i", 0.1532, 0.3976, 0.4428], ["H", "2i", 0.2658, 0.8372, 0.5312], ["H", "2i", 0.399, 0.0965, 0.2007], ["H", "2i", 0.4948, 0.448, 0.6564], ["Cu", "1a", 0, 0, 0], ["C", "2i", 0.1156, 0.8088, 0.442], ["C", "2i", 0.1193, 0.3204, 0.545], ["C", "2i", 0.1605, 0.9105, 0.3106], ["C", "2i", 0.2493, 0.2442, 0.7873], ["C", "2i", 0.3075, 0.3481, 0.6614], ["C", "2i", 0.4353, 0.2617, 0.919], ["O", "2i", 0.0506, 0.6921, 0.8426], ["O", "2i", 0.3506, 0.1561, 0.0284], ["O", "2i", 0.3465, 0.6297, 0.08], ["O", "2i", 0.3861, 0.0399, 0.3014]], "relaxed_in": "r²SCAN+rVV10", "starting_structure": "a measured one from the Crystallography Open Database"}, "values": {"band_gap_eV": 4.05, "gap_type": "between opposite spins", "valence_top_at": "zone-boundary point k = (0, 0, 0.5)", "conduction_bottom_at": "Γ", "least_direct_gap_eV": 4.16, "least_direct_gap_at": "Γ", "sizes_of_the_largest_moments_within_atomic_spheres_μB": {"Cu": 0.76}}, "ground_state": {"method": "r²SCAN+rVV10", "program": "dft", "energy_above_hull_meV_per_atom": 163, "band_gap_eV": 1.71, "magnetic_order": "ferromagnetic", "kind_of_order_is_decided_in_this_method": false}, "notes_on_the_results": {"notes": ["The valence top is in the minority spin, and the conduction bottom in the other.", "The remaining notes are on the crystal's structure and ground state.", "Its volume ends 7% smaller than in the measured structure from which it began. The calculation leaves out thermal and zero-point expansion.", "The magnetic order is undecided, since the lowest states are too close to rank with confidence."]}, "run_times": {"this_property": ["HSE06 single point with band energies (35 atoms, 24 k-points, bands at 4 k-points, spin-polarised): 30 s on 16 vCPUs (AMD EPYC)."]}}